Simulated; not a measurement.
{"film": "amorphous In–Ga–Zn oxide (In:Ga:Zn = 5:1:6)", "defect": "an oxygen vacancy", "method": "Plane-wave PAW DFT in VASP 6.6.1, with the potentials In_d, Ga_d_GW, Zn, O and H, at 450 eV, in a periodic amorphous cell of about 72 metal atoms, made self-consistent at the one k-point (¼, ¼, ¼). Each run begins with a rough one in PBEsol, which in a charged cell gives a BRMIX warning, as it starts from neutral atoms. Every run is a single point at a structure that r²SCAN relaxed in our DFT code, in a cell that a learned potential had quenched. A defect's structure is a minimum from a search about one site. It needn't be the lowest there, nor its charge the stable one. The cell has one defect for about 100 O, and a uniform background cancels any charge. Its O are matched to the perfect film's by the least movement, which also names any vacant site, and a distance from the defect is from the nearest of that site and its H. r²SCAN and LAK are meta-GGAs, and HSE06 is a screened hybrid. A quadrupole coupling, as NMR sees it, is C_Q = eQV_zz/h, where V_zz is the largest principal value in size of the electric field gradient at the nucleus, with the atoms at rest and no spin. η is that tensor's asymmetry, from 0 to 1, and near 1 the sign of C_Q means little. Q is 2.85783 for ²H, −25.58 for ¹⁷O, 772 for ¹¹⁵In, 107 for ⁷¹Ga and 122 for ⁶⁷Zn, in mb (Pyykkö, Mol. Phys. 116, 1328, 2018), the last good to 8%. The cores are frozen, so their polarisation is left out. The atoms described are any H, any hydroxyl's O, the nearest metal to any H on metal and, where electrons are trapped, the nearby metal or pair of metals whose spheres gain most s electrons in r²SCAN. Beside an H, those must also match the metals that hold the electrons in our DFT code. If that leaves no O or no metal, the most changed one is added, which is that within 4 Å whose 1s level the defect moves most, up or down. In, Ga and Zn count as bonded to O within 2.65, 2.35 and 2.5 Å, and to H within 2.45, 2.2 and 2.25, and H to O within 1.3.", "film's_making": "The film is modelled by 7 cubic, periodic and stoichiometric cells of 162 atoms, with no surface and no hydrogen of their own. A learned potential cooled each from a melt, at 10 K/ps from 1,900 to 700 K, at no pressure. 1 more of this film's cells was dropped for beginning to crystallise. r²SCAN relaxed the cells to zero pressure, though a cube keeps a shear stress of about 1 GPa, and aged them: it put a vacancy (neutral, and +2) or a proton at each O, or a hydride beside each metal atom, relaxed, undid that and relaxed again, and kept any form that was over 0.04 eV lower with no O–O or metal–metal bond. A wider search can still find lower ones. A sputtered or ALD film isn't made so, and its structure may differ.", "known_errors": "Against PySCF's r²SCAN with all electrons in 11 small molecules, the gradients at In, Ga and Zn were on average 10 to 12% too small with the usual potentials, and 2 to 4% with semicore ones, which free the next s and p shells. With either they were about 4% too small at O, and 3% too large at H. In four cells of amorphous InGaZnO₄, semicore potentials raised In's by 10%, Ga's by 9% and Zn's by 4%. No value here is corrected for that. In five defects' cells with the usual potentials, a cutoff of 600 eV or four k-points moved an element's in r²SCAN by under 1% on average. No larger cell was tried, and no second code has repeated a film.", "lab_check": "Against seven measured couplings of Zn, Ga and O in crystalline oxides and hydroxides, r²SCAN's median miss was 20%, which misses our bar of 15%, LAK's 20% and HSE06's 18%. r²SCAN's were 20 to 26% too small at three Ga, 43% at the one Zn, and up to 17% too large at three O. With semicore potentials, which we tried afterwards, its median miss was 18%. We found none at In or H, or in a film.", "series": "Quadrupole couplings: oxygen vacancies in amorphous In–Ga–Zn oxide (In:Ga:Zn = 5:1:6)", "cell": {"name": "cell 3, site 97", "atoms_with_no_defect": "In30 Ga6 Zn36 O90", "side_Å": 12.78, "film's_density_g/cm³": 6.14}, "charge": "+2", "metals_about_the_vacant_site_in_the_perfect_film": "In4", "atoms_within_4_Å_of_the_defect_or_described_below,_by_their_numbers_in_this_cell,_xyz_in_Å": "the vacant site: 0.00 0.00 0.00; In 15: 1.32 0.67 0.99; O 80: 0.42 1.96 -0.38; O 97: 0.72 -0.75 -1.96; In 17: -0.66 0.97 -1.91; In 11: -0.29 -2.11 -0.71; O 123: -1.97 -0.53 -1.03; O 107: -1.11 -1.83 1.26; O 88: 1.88 -1.22 1.51; In 25: -2.55 -0.27 1.06; O 152: -1.94 1.70 1.71; O 151: 3.07 1.26 -0.07; O 103: -0.06 0.21 3.42; In 1: 0.58 -1.90 3.01; Zn 49: -1.88 3.13 0.47; O 94: -2.30 2.53 -1.40; Zn 55: 2.17 2.99 -0.65; O 91: 2.19 1.58 2.65; Zn 70: -0.68 2.09 3.24; O 111: 1.33 -3.65 -0.70", "about_this_form": ["The film doesn't go back once this defect is undone, so its changes include a lasting rearrangement."], "nuclei": [{"nucleus": "¹⁷O of atom 80", "is": "the most changed O within 4 Å", "neighbours_(and_how_many_O_each_metal_has)": "Zn at 2.06 Å (4 O), In at 2.09 Å (4 O), In at 2.12 Å (5 O)", "from_the_defect_Å": 2.04, "in_the_perfect_film": "Zn at 1.93 Å (4 O), Zn at 1.96 Å (4 O), In at 2.09 Å (6 O)", "moved_from_there_Å": 1.01, "in_the_perfect_film_in_r²SCAN": {"C_Q_MHz": -5.09, "η": 0.67}, "C_Q_MHz": {"r²SCAN": 5.41, "LAK": 5.2, "HSE06": 5.58}, "η": {"r²SCAN": 0.36, "LAK": 0.39, "HSE06": 0.37}}, {"nucleus": "⁶⁷Zn of atom 55", "is": "the most changed metal within 4 Å", "neighbours": "O at 1.95, 2.03, 2.03 and 2.06 Å; nearest metal In at 2.97 Å", "from_the_defect_Å": 3.75, "in_the_perfect_film": "O at 1.93, 1.96, 1.99 and 2.02 Å; nearest metal Zn at 2.76 Å", "moved_from_there_Å": 0.29, "in_the_perfect_film_in_r²SCAN": {"C_Q_MHz": 14.6, "η": 0.47}, "C_Q_MHz": {"r²SCAN": -15.5, "LAK": -15.8, "HSE06": -16.2}, "η": {"r²SCAN": 0.83, "LAK": 0.84, "HSE06": 0.79}}], "other_atoms_within_4_Å": {"columns": "the atom (and its neighbours), its distance from the defect in Å, C_Q in MHz in the perfect film in r²SCAN, the same here in r²SCAN, LAK and HSE06, and η here in r²SCAN", "rows": ["In 15 (4 O) 1.78 327 -282 -278 -303 0.76", "O 97 (In2Zn, was In2Zn2) 2.22 2.50 4.84 4.47 5.14 0.40", "In 17 (5 O, was 6 O) 2.24 267 -221 -219 -234 0.64", "In 11 (5 O, was 6 O) 2.25 229 169 166 180 0.18", "O 123 (In4) 2.29 -2.49 1.85 1.75 1.93 0.91", "O 107 (In4) 2.48 2.24 2.99 2.79 3.18 0.88", "O 88 (In3, was In4) 2.70 -1.69 4.66 4.33 4.96 0.46", "In 25 (5 O, was 6 O) 2.78 -315 245 241 259 0.70", "O 152 (InZn3) 3.10 -2.23 -1.80 -1.71 -1.93 0.53", "O 151 (In2GaZn) 3.32 2.54 -3.36 -3.20 -3.50 0.39", "O 103 (In3Zn, was In4Zn) 3.42 1.16 1.72 1.56 1.85 0.89", "In 1 (6 O) 3.61 249 253 250 264 0.37", "Zn 49 (4 O) 3.68 17.1 21.9 22.4 22.4 0.82", "O 94 (InZn3) 3.69 -2.00 1.96 1.87 2.04 0.92", "O 91 (In3) 3.79 2.84 4.12 3.78 4.39 0.35", "Zn 70 (4 O) 3.92 -19.6 -24.2 -24.5 -25.5 0.38", "O 111 (In3Zn) 3.94 0.66 1.03 -0.92 1.23 0.97"]}, "run_times": ["r²SCAN ground state, with core levels and field gradients, in VASP, 2 runs (161 to 162 atoms): 588 to 1,194 s each on 16 vCPUs (AMD EPYC).", "LAK ground state, with core levels and field gradients, in VASP (161 atoms): 564 s on 16 vCPUs (Intel Xeon).", "HSE06 ground state, with core levels and field gradients, in VASP (161 atoms): 1,716 s on 16 vCPUs (Intel Xeon)."]}